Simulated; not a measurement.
{"formula": "CaV4O4(PO4)4", "space_group": "P-1", "property": "magnetic ground state among collinear orders", "method": {"name": "r²SCAN+U (U = 1 eV on V)", "program": "dft", "known_error": "On oxides and halides with a U in our tests, it told rightly whether a magnet has a net moment or is an antiferromagnet in 158 of 184, missed measured ordered moments by 0.3 μB on average, and gave an order to 10 of 11 that really have none. Its competing phases and elements may have used any of our builds. Put on one zero, their energies agreed within 0.13 meV per atom in nine of ten, but about one magnetic run in fifty ended in another state."}, "notes": ["The moments are spins alone, and a site's is that within a sphere whose radius is about 0.4 of its atom's shortest bond.", "A label such as V1 counts that element's sites, in the structure's order.", "A U can give moments to a compound with one d electron that really has none, as it does the metal SrVO₃, and VO₂, whose ions really pair."], "caution": "Some of these results are doubtful; see the notes after them.", "structure": {"cell": {"a": 5.326, "b": 7.23, "c": 10.143, "alpha": 98.91, "beta": 104.55, "gamma": 111.43}, "sites": [["Ca", "1a", 0, 0, 0], ["V", "1d", 0.5, 0, 0], ["V", "1h", 0.5, 0.5, 0.5], ["V", "2i", 0.2788, 0.7515, 0.2618], ["P", "2i", 0.0527, 0.9348, 0.6816], ["P", "2i", 0.4048, 0.5439, 0.8061], ["O", "2i", 0.108, 0.4355, 0.8219], ["O", "2i", 0.143, 0.8968, 0.8283], ["O", "2i", 0.1457, 0.276, 0.4272], ["O", "2i", 0.1332, 0.9442, 0.3191], ["O", "2i", 0.298, 0.864, 0.0975], ["O", "2i", 0.318, 0.0392, 0.6438], ["O", "2i", 0.3315, 0.6575, 0.4003], ["O", "2i", 0.3853, 0.5827, 0.6606], ["O", "2i", 0.4184, 0.5822, 0.1642], ["O", "2i", 0.4408, 0.2515, 0.0765]], "relaxed_in": "r²SCAN+U (U = 1 eV on V)", "starting_structure": "a calculated one from the Materials Project"}, "values": {"magnetic_order": "ferromagnetic", "kind_of_order_is_decided_in_this_method": false, "net_moment_μB_per_formula_unit": 2.0, "magnetisation_T": 0.069, "site_moments_μB": {"V1": 0.78, "V2": 0.77, "V3": 0.07, "O3": -0.03, "O5": -0.06, "O7": -0.05}, "list_of_orders": [{"order": "spins opposed in all of the V1–V1 pairs at 5.33 Å, all of the V1–V2 pairs at 5.75 Å and none at 6.67 Å", "energy_meV_per_magnetic_atom": -0.1}, {"order": "parallel spins", "energy_meV_per_magnetic_atom": 0}, {"order": "spins opposed in all of the V1–V1 pairs at 5.33 Å, all of the V1–V2 pairs at 5.75 Å and all at 6.67 Å", "energy_meV_per_magnetic_atom": 0.4}]}, "ground_state": {"method": "r²SCAN+U", "program": "dft", "energy_above_hull_meV_per_atom": 115}, "notes_on_the_results": {"notes": ["By their coarse meshes of k-points, the list's energies can be several meV off.", "The lowest orders that were compared lie within 1 meV per magnetic atom of each other, so in this method the crystal would order only below about 10 K, if at all, unless other pairs of spins couple more strongly.", "The magnetic order is undecided, since the lowest states are too close to rank with confidence. One of them has opposed spins and no net moment, and the values are for another.", "No state is clearly lower than this one, of those found from 13 collinear starts. The list's distances and energies, per magnetic atom, are from rougher runs with fewer k-points, on the structure relaxed from parallel spins. With the full k-points, and relaxed only where that promised a gain, the best other state lies 0.1 meV per magnetic atom lower. That is so slight that parallel spins are shown by convention. The gap depends on the order: in r²SCAN+U and on the same k-points, another state, with opposed spins and no net moment, has a gap that is 0.09 eV wider. The list leaves out further states, from +0.4 up. The atoms that count as magnetic here are half of the V.", "The electrons with a U may settle in several states, and this is the lowest that a search found in this cell."]}}